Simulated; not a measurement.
{"formula": "Ni2In3", "space_group": "P-3m1", "property": "Raman spectrum", "method": {"name": "harmonic modes at Γ, from force constants by perturbation theory in r²SCAN", "program": "The DFT code, with our own scripts for the modes and their symmetries", "known_error": "In our tests on 8 metals, half of 23 measured Raman lines were met within 2.1%, but three were 13 to 15% off."}, "notes": ["The lines' areas aren't calculated.", "The k-points can move a metal's low modes far: in our tests a denser mesh raised one by half in one metal, and made a large imaginary one real in another."], "caution": "Some of these results are doubtful; see the notes after them.", "values": {"lines_allowed_by_symmetry": 4, "strongest_line_cm-1": null, "strongest_line_percent_of_area": null, "strongest_line_efficiency_1e-9_per_cm_per_sr": null, "total_efficiency_1e-9_per_cm_per_sr": null, "lines": [{"frequency_cm-1": 116, "symmetry": "Eg", "kinetic_energy_and_motion": "In 72%, Ni 28%"}, {"frequency_cm-1": 133, "symmetry": "A1g", "kinetic_energy_and_motion": "In 63%, Ni 37%"}, {"frequency_cm-1": 162, "symmetry": "Eg", "kinetic_energy_and_motion": "Ni 72%, In 28%"}, {"frequency_cm-1": 213, "symmetry": "A1g", "kinetic_energy_and_motion": "Ni 63%, In 37%"}], "optical_modes_by_where_symmetry_allows_them": {"Raman": "2A1g + 2Eg", "infrared": "2A2u + 2Eu"}}, "structure": {"cell": {"a": 4.384, "c": 5.286}, "sites": [["Ni", "2d", "1/3", "2/3", 0.1413], ["In", "1a", 0, 0, 0], ["In", "2d", "1/3", "2/3", 0.6466]], "relaxed_in": "r²SCAN", "starting_structure": "a measured one from the Crystallography Open Database"}, "ground_state": {"method": "r²SCAN", "program": "dft", "energy_above_hull_meV_per_atom": 0, "magnetic_order": "none"}, "notes_on_the_results": {"notes": ["In r²SCAN the crystal has no gap, so any laser would be in resonance.", "A separate calculation of its harmonic spectrum, by frozen waves, found no imaginary mode at its own wavevectors."]}, "run_times": {"this_property": ["r²SCAN DFPT Γ-point phonons with their ground state (5 atoms, 1,152 k-points): 98 s on 16 vCPUs (AMD EPYC)."]}}